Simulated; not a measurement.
{"formula": "Tl2IF", "space_group": "Pnma", "property": "electric field gradients and quadrupole couplings", "method": {"name": "r²SCAN+rVV10", "program": "dft", "known_error": "In our tests on 74 crystals, 83 quadrupole couplings of various elements lay typically 10% from the measured ones, and within 25% four times in five, though small ones can be far off."}, "notes": ["The gradients are for atoms at rest. Vzz is the tensor's principal value of largest size. A coupling is the size of eQVzz/h, for the isotope's tabulated quadrupole moment Q (Stone, IAEA, INDC(NDS)-0833, 2021). A site's number counts its element's sites in the structure's order.", "Spin–orbit coupling is left out, which can move the gradients at and beside Tl and I. In our tests it moved some heavy elements' by next to nothing, and Bi's in Bi₂Se₃ by over half.", "We haven't compared a gradient at Tl1 and Tl2 with measurement, so the known error doesn't cover it.", "The remaining notes are on the crystal's structure and ground state.", "Without spin–orbit coupling, the gap in r²SCAN+rVV10 of a halide of Tl or Pb is typically about 10% too narrow.", "With spin–orbit coupling a gap in r²SCAN+rVV10 is usually too narrow, so it needn't be nearer the real one than the gap without."], "structure": {"cell": {"a": 8.077, "b": 4.851, "c": 12.025}, "sites": [["Tl", "4c", 0.1195, 0.25, 0.2168], ["Tl", "4c", 0.1636, 0.25, 0.5564], ["I", "4c", 0.16, 0.25, 0.8721], ["F", "4c", 0.4696, 0.25, 0.1036]], "relaxed_in": "r²SCAN+rVV10", "starting_structure": "a calculated one from the Alexandria database"}, "values": {"sites": {"Tl1": {"Vzz_1e21_V_per_m2": -6.55, "asymmetry": 0.02}, "Tl2": {"Vzz_1e21_V_per_m2": 9.3, "asymmetry": 0.79}, "I": {"Vzz_1e21_V_per_m2": 4.88, "asymmetry": 0.68, "Vzz_axis": "along b", "isotope": "127I", "quadrupole_coupling_size_MHz": 81.2, "highest_NQR_line_MHz": 22.6}, "F": {"Vzz_1e21_V_per_m2": 1.93, "asymmetry": 0.11}}}, "ground_state": {"method": "r²SCAN+rVV10", "program": "dft", "energy_above_hull_meV_per_atom": 2, "magnetic_order": "none"}, "notes_on_the_results": {"notes": ["By Löwdin's projections, I's p orbital along the axis of Vzz holds 1.71 electrons, and the two across it 1.75 each on average. These counts move charge from anions to cations, so they compare only between sites with like neighbours, and to about 0.03 electron. In our tests an imbalance of under 0.2 electron followed the gradient poorly."]}, "run_times": {"this_property": ["r²SCAN+rVV10 single point with electric field gradients (16 atoms, 96 k-points): 18 s on 16 vCPUs (Intel Xeon).", "r²SCAN+rVV10 single point (16 atoms, 96 k-points): 11 s on 16 vCPUs (AMD EPYC).", "Together these used 7.7 vCPU-minutes."]}}